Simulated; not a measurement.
{"molecule": "GaH2(SMe)", "what": "The cross section and rate for the ionisation of dihydrido(methanethiolato)gallium by electrons, with its polarisability, in the gas", "formula": "CH5GaS", "ligands": {"SMe": "methanethiolato"}, "about": "Each species is calculated as one molecule in vacuum, in its lowest form found. Molecules are chosen to fill series, and some have never been made.", "series": ["The ions of MH2(SMe), in the gas", "The ions of Ga(SMe)X2, in the gas", "The ions of GaH2X, in the gas", "The ions of GaH₃₋ₙ(SMe)ₙ, in the gas"], "method": {"structure": "The lowest form found of the neutral, a singlet, from starts that the learned potential OrbMol-v2 proposed. It was relaxed in ωB97X-D3(BJ), in PySCF.", "cross_section": "The binary-encounter-Bethe (BEB) model of Kim and Rudd (Phys. Rev. A 50, 3954), a formula with no fitted constant, on the binding and kinetic energies of Hartree–Fock orbitals from PySCF 2.15.1. Those are in def2-TZVP. The level with the largest share (96%) of the orbital that ωB97X-D3(BJ)'s ion lacks is moved to ωB97M-V's vertical ionisation energy, as is any that lies above that, and the others keep Hartree–Fock's energies, which are often too deep. The rates depend strongly on those levels, so they're rougher than the peak. It's the total over all the ions that a collision gives, but leaves out excitation followed by autoionisation. Orbitals of like energies are listed together. Atoms beyond Ne have that basis uncontracted, and SBKJC core potentials, after Huo and Kim (Chem. Phys. Lett. 319, 576). Ionisation from those cores is left out.", "on_G₀W₀'s_levels": "The same sum, on ωB97X-D3(BJ)'s orbitals in that basis, with their binding energies from PySCF's G₀W₀ (density-fitted, by analytic continuation), and with no level moved. Each estimates a band of the photoelectron spectrum, without spin–orbit coupling, though beyond about 20 eV a real band often breaks up into satellites. Levels that DFT puts deeper than 40 eV only keep DFT's energies, and are marked so. A level's make-up is Löwdin's, in the free atoms' orbitals.", "dipole_and_polarisability": "ωB97M-V without its VV10 term, in PySCF, with all electrons in x2c-TZVPPall and diffuse functions. The polarisability is the electronic part alone, from the dipole in small static fields."}, "checks_against_measurements": ["On 13 measured peak cross sections of main-group molecules (etchants, CO2 and halides of Si, Ga, Ge and Sn), BEB on Hartree–Fock's levels is off by a mean of 1.54 Å² (20.6%), and it misses the limits that were set beforehand (20% in values, 50% in their differences, and 85% of those with the right sign). Its mean signed error is -9.8%, and its largest is 3.71 Å². Its differences between related molecules are 38% off, and 10 of the 11 that are clearly not zero have the right sign. On those 13, BEB on G₀W₀'s levels is off by 22.7%, and misses the limits too. On 7 more (alcohols, oxides of nitrogen and C2H2), which are too few to judge, the two are off by 12.5% and 20.6%, or 16.1% and 19.5% with a rough value for SiMe4.", "The rates, and the cross sections away from the peak, aren't checked.", "On 240 measured photoelectron bands up to 20 eV, of 50 small closed-shell molecules with no metal (matched in order), G₀W₀ is off by a mean of 0.24 eV (1.6%) and at most 1.0 eV, which passes the limit of 3% that was set beforehand. On 58 measured first bands of closed shells, many with heavy atoms, G₀W₀ is off by a mean of 0.15 eV (1.3%) and at most 0.5 eV, which passes the limit of 3% that was set beforehand. Radicals' aren't checked.", "On 16 measured polarisabilities (of hydrides, halides, three metallocenes and OsO4), ωB97M-V is off by a mean of 0.31 Å³ (3.6%), which passes the limit of 6% that was set beforehand, as do its trends. It had no case like this one, so this counts as unchecked."], "vertical_ionisation_energy_eV": {"ωB97M-V": 9.27, "PBE0-D3(BJ)": 9.2, "r²SCAN-D4": 9.21, "B2GP-PLYP-D3(BJ)": 9.25, "CCSD(T)": 9.35}, "Hartree–Fock_orbitals_[binding_eV,kinetic_eV,electrons]": [[9.7, 20.0, 2, "moved to the ionisation energy"], [10.7, 23.7, 2], [11.8, 22.8, 2], [13.3, 24.1, 2], [15.5, 23.4, 2], [16.0, 25.3, 2], [16.8, 20.7, 2], [23.0, 25.4, 2], [27.9, 28.5, 2], [32.2, 349.7, 10], [123.4, 166.8, 6], [179.4, 88.6, 2], [306.3, 436.0, 2]], "BEB_cross_section_Å²": {"10 eV": 0.149, "12 eV": 0.756, "15 eV": 2.13, "20 eV": 4.57, "30 eV": 7.76, "50 eV": 10.1, "70 eV": 10.4, "100 eV": 9.94, "200 eV": 7.75, "500 eV": 4.61, "1000 eV": 2.85}, "its_peak": {"eV": 67, "Å²": 10.4}, "BEB_rate_coefficient_for_Maxwellian_electrons_m³_per_s": {"kT = 2 eV": {"value": 3.9e-16, "with_the_methods'_highest_and_lowest_ionisation_energies": [3.8e-16, 4e-16]}, "kT = 3 eV": {"value": 2.9e-15, "with_the_methods'_highest_and_lowest_ionisation_energies": [2.8e-15, 2.9e-15]}, "kT = 5 eV": {"value": 1.7e-14, "with_the_methods'_highest_and_lowest_ionisation_energies": [1.7e-14, 1.7e-14]}, "kT = 10 eV": {"value": 8e-14, "with_the_methods'_highest_and_lowest_ionisation_energies": [8e-14, 8.1e-14]}}, "on_G₀W₀'s_levels": {"G₀W₀_levels_[binding_eV,kinetic_eV,electrons,make-up]": [[9.4, 21.0, 2, "83% S 3p"], [10.3, 25.2, 2, "67% S 3p"], [11.4, 25.1, 2, "57% H 1s, 30% Ga 4p"], [12.8, 25.2, 2, "38% S 3p, 27% C 2p"], [14.7, 25.3, 2, "42% C 2p, 37% H 1s"], [15.0, 25.5, 2, "58% C 2p, 33% H 1s"], [15.7, 20.9, 2, "30% Ga 4s, 29% H 1s"], [20.3, 30.3, 2, "36% S 3s"], [24.2, 71.2, 2, "31% C 2s, 25% S 3s"], [26.4, 341.7, 10, "97% Ga 3d"], [105.5, 165.7, 6, "100% Ga 3p", "DFT's"], [156.3, 87.9, 2, "99% Ga 3s", "DFT's"], [280.3, 435.5, 2, "99% C 1s", "DFT's"]], "BEB_cross_section_Å²": {"10 eV": 0.111, "12 eV": 0.81, "15 eV": 2.27, "20 eV": 4.94, "30 eV": 8.38, "50 eV": 10.8, "70 eV": 11.1, "100 eV": 10.6, "200 eV": 8.33, "500 eV": 5.0, "1000 eV": 3.1}, "its_peak": {"eV": 66, "Å²": 11.1}, "BEB_rate_coefficient_for_Maxwellian_electrons_m³_per_s": {"kT = 2 eV": 4.1e-16, "kT = 3 eV": 3e-15, "kT = 5 eV": 1.8e-14, "kT = 10 eV": 8.7e-14}, "agreement": "Its first level, at 9.42 eV, is 2% above ωB97M-V's vertical ionisation energy. Its peak is 7% above that on Hartree–Fock's levels, and its rate at kT = 3 eV is 7% above theirs."}, "in_ωB97M-V": {"dipole_moment_D": 1.36, "mean_polarisability_Å³": 9.92}, "atoms_in_ωB97X-D3(BJ)_Å": "Ga 0.000 0.000 0.000; H -1.128 -1.010 -0.360; H -0.126 1.556 0.024; C 2.939 0.658 0.870; S 1.946 -0.826 0.515; H 3.295 0.609 1.898; H 2.355 1.568 0.737; H 3.795 0.681 0.196", "run_times": ["ωB97X-D3(BJ) relaxations of a neutral species, with its vibrations, and its single points in four functionals and with spin–orbit coupling, and its ions at that structure, its Hartree–Fock orbitals and its dipole in small fields, in PySCF (8 atoms): 245 s on 4 vCPUs (AMD EPYC).", "ωB97X-D3(BJ) single points of a neutral and its cation, with the neutral's Hartree–Fock orbitals and G0W0 levels, in PySCF (8 atoms): 52 s on 4 vCPUs (AMD EPYC)."]}